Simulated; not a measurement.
{"formula": "CuNbO3", "space_group": "P2_1/c", "property": "point defect", "of": {"defect": "O vacancy", "site": ["O", "4e", 0.247, 0.6215, 0.0056]}, "method": {"name": "r²SCAN supercell at one k-point, searched from several starting structures in PBEsol, relaxed in VASP, given its energies by single points in our DFT code, corrected for its size, and set against HSE06's band edges", "program": "VASP 6.6.1 for the supercells' structures, with our DFT code for their energies, our DFT code for the band edges and the permittivity, and pydefect 0.10.1 for the correction", "known_error": "Seven anion vacancies' levels were 0.6 eV from measured ones on average; formation energies were 0.5 eV off for Schottky and Frenkel pairs, nearly all in halides, and a like calculation of neutral oxygen vacancies was 0.8 eV off. All those tests but the oxygen vacancies' had VASP's energies for the supercells, and not our DFT code's. The cells weren't relaxed again in our DFT code, which would usually change the energies only slightly."}, "notes": ["Only the nearest neighbours are listed, so longer bonds may be left out.", "The remaining notes are on the crystal's structure and ground state.", "A real form can lie above another if it is made at high pressure or temperature. DFT can also misrank two forms, as r²SCAN puts rutile above anatase, and hcp Co above bcc.", "r²SCAN binds monovalent Cu in oxides too weakly against divalent Cu and the metal, by about 0.1 eV for each Cu atom in our test against measurement. So it makes Cu₂O unstable against CuO and Cu, though the real one is stable.", "r²SCAN puts Cu's and Ag's filled d levels too high, so such a compound's gap is typically 0.8 to 1.5 eV too narrow, and can close."], "caution": "Some of these results are doubtful; see the notes after them.", "values": {"host_band_gap_eV": 1.82, "stable_charges": [2, 0], "further_charges_may_be_stable": true, "transition_levels": [{"charges": "+2/0", "above_valence_band_eV": 1.39, "below_conduction_band_eV": 0.43}], "formation_energy_with_fermi_level_at_valence_band_top_eV": {"+2": 0.29, "+1": 1.99, "0": 3.06}, "formation_energy_with_fermi_level_in_mid_gap_eV": 2.11, "growth_for_these_energies": {"favours_the_defect": "most", "chemical_potentials_from_elements_at_0_K_eV": {"O": -1.54}, "in_equilibrium_with": ["the phases into which the crystal would decompose, in its place", "elemental Cu", "solid CuO from the Materials Project"]}}, "structure": {"cell": {"a": 5.65, "b": 5.115, "c": 7.685, "beta": 95.35}, "sites": [["Cu", "4e", 0.2403, 0.2303, 0.0025], ["Nb", "4e", 0.2584, 0.732, 0.2815], ["O", "4e", 0.0527, 0.0646, 0.8079], ["O", "4e", 0.247, 0.6215, 0.0056], ["O", "4e", 0.437, 0.0549, 0.1917]], "relaxed_in": "r²SCAN", "starting_structure": "a measured one from the Crystallography Open Database"}, "ground_state": {"method": "r²SCAN", "program": "our DFT code", "energy_above_hull_meV_per_atom": 73, "magnetic_order": "none"}, "notes_on_the_results": {"notes": ["Charges from +2 to 0 were calculated, in a supercell of 80 atoms whose images lie 10.2 Å apart. There, at one mean-value k-point, away from Γ, VASP relaxed nine defect structures with PBEsol, and then, with r²SCAN, the best at each charge that the defect held. A relaxation stops, often at its first step in the second functional, once it is predicted to gain under 4 meV more in the first or 8 meV in the second, and that gain is counted. One that runs out of steps may have up to 50 meV left. The size correction (after Kumagai and Oba) uses a static permittivity of 35 to 54 by axis. Of three sites it is on the one that is lowest at a charge of +2, by 0.26 and 0.30 eV in PBEsol. Its other charges were started only there, and on another site its levels may differ. Of the six sites that O has, only three were calculated.", "Aligned by the mean electrostatic potential, HSE06's valence-band top lies 0.89 eV below r²SCAN's, and its conduction-band bottom 0.12 eV above r²SCAN's, whose gap is 0.82 eV with the supercell's settings. Unless it is said below, a deep level stays put while those edges move, so its depth changes by that edge's shift.", "The formation energies and levels are from single points in our DFT code with r²SCAN, at the same k-point, on the structures that VASP relaxed: the perfect cell's and the defect's at charges of +2, +1 and 0. The elements' energies are our DFT code's too, as the chemical potentials are. The structures, the spins, the orbitals that decide which states count and the relaxation that follows a capture are VASP's. So are r²SCAN's own gap and band edges above.", "The level (+2/0) takes more than one electron at once (negative U), and there the charge +1 lies 0.31 eV higher.", "At a charge of +2, its 2 nearest Nb (at first 1.89 to 2.19 Å away) move by 0.2 to 0.5 Å outwards, and its nearest Cu (at first 2.00 Å away) moves about 0.3 Å outwards. At a charge of 0, one Cu atom nearby moves 1.3 Å towards the site, and then has 3 O at 2.01 to 2.44 Å and 1 Cu at 2.36 Å, while one other Cu atom moves 0.8 Å towards the site.", "These energies put the crystal 73 meV per atom above its competing phases of other formulas, so it is taken as level with them, which narrows the chemical potentials' range or fixes them.", "At a charge of 0 the defect can capture a hole from the valence-band top, which frees 1.07 eV. Its luminescence isn't settled, since with the atoms held the charge of +1 didn't stay on the defect, so these numbers are only for information. The atoms then move, by 3.2 amu^½ Å in mass-weighted distance, and give 0.37 eV to phonons, so the emission peaks at 0.70 eV. Of that relaxation, 0.14 eV is the correction for the cell's size, mostly for the ions' polarisation beyond it. The motion and its forces are only those within the cell. By the forces that set off that motion, the phonons' mean energy is 27 meV, and so the Huang–Rhys factor is 14. That makes the band 0.24 eV wide at half its height in the cold, and 0.34 eV at 300 K. The two states' parabolas cross 0.33 eV up, which is the classical barrier to capture without light. Any error in HSE06's gap passes into these energies. This capture is at the level (+1/0), 1.07 eV above the valence-band top and 0.74 eV below the conduction-band bottom. That isn't among the levels above, since the state at a charge of +1 misses being stable by 0.31 eV where it comes nearest. In that state, with one unpaired electron and 49% of the atoms' spin on two Cu and one Nb, one Cu atom nearby moves 1.2 Å towards the site, and then has 3 O at 1.98 to 2.18 Å, while one other Cu atom moves 0.7 Å towards the site.", "No run was made at a negative charge, since the search stops where PBEsol shows no level of the defect's own for more electrons, so such a state isn't ruled out.", "O₂ is taken as no richer than at 1000 K and 1 bar, and all else is at 0 K. No growth is in equilibrium with so unstable a crystal. Its own atoms' chemical potentials are on average 0.07 eV higher than those that are used, and one element's may be many times that, which would shift the formation energies, but not the levels.", "The remaining notes are on the crystal's structure and ground state.", "The crystal's relaxation began in space group Pc with 20 atoms in the primitive cell, and ended within 0.03 Å of the higher symmetry of space group P2_1/c.", "Another structure of this formula, a measured one (COD 1530352) in space group C2/m, lies 41 meV per atom below the crystal."]}, "run_times": {"this_property": ["Our DFT code, r²SCAN single point (20 atoms, 48 k-points): 16 s on 4 vCPUs (Intel Xeon).", "Our DFT code, r²SCAN single point (20 atoms, 168 k-points): 8 s on 16 vCPUs (AMD EPYC).", "Our DFT code, HSE06 single point with band energies (20 atoms, 72 k-points, bands at 4 k-points): 2.9 min on 16 vCPUs (Intel Xeon).", "Our DFT code, r²SCAN single point with band energies (20 atoms, 80 k-points, bands at 4 k-points): 19 s on 4 vCPUs (Intel Xeon).", "Our DFT code, r²SCAN DFPT Γ-point phonons, permittivity and Born charges with their ground state (20 atoms, 96 k-points, further k-points of its own for the field's response): 1.9 min on 16 vCPUs (AMD EPYC).", "pydefect, finite-size charge corrections, 12 runs: 2 to 3 s each on 4 vCPUs (AMD EPYC), summing to 30 s.", "Our DFT code, r²SCAN single point, 4 runs (1 k-point): from 29 s (79 atoms) to 52 s (80 atoms) on 4 vCPUs (Intel Xeon), summing to 2.7 min.", "Its runs, timed or not, include those on the perfect crystal, and any on an element, but not those behind its hull of competing phases."]}}